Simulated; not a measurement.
{"step": "Hf(NH2)CpCl* → Hf(HCl)Cp(NH)*", "abbreviations": {"Cp": "cyclopentadienyl, C5H5"}, "face": "HfN(100)", "about": "Part of a network of reactions for the thermal atomic layer deposition of HfN on itself. The slab was cut from the crystal at rev-vdW-DF2's lattice (a = 4.529 Å), and is 6.9 Å thick, with its lowest 50% of atoms held and Hf and N outermost. In rev-vdW-DF2 it had the lowest surface energy of 6 endings with the film's own formula, of 6 low-index faces that aren't polar, each in its smallest cell. In rev-vdW-DF2's tests of this slab with Cl, CO and an adatom, a finer k-mesh than the energies' moved an energy of adsorption by up to 0.02 eV (1.1%), a wider cell (where the site was the same) by 0.01 eV (0.6%), and more held layers by 0.07 eV (3.0%), where the percentages are of those energies' mean size. Its low work function can bring the program's warning of density in the vacuum, but 7.5 Å more vacuum moved the energies of NH₃, NH₂ and Br by at most 0.001 eV (0.1% of their binding). Vibrations are taken on a rigid slab, so by the reduced mass the stretch of a bond to one of its N, other than H's, can be a quarter or more too low.", "method": "Plane-wave PAW DFT in our DFT code. rev-vdW-DF2 made the structures and vibrations, from starts that learned potentials proposed, and r²SCAN+rVV10, optB88-vdW and RPBE are single points on those structures. optB88-vdW is close kin to rev-vdW-DF2, so their agreement shows little, and RPBE has no dispersion, so it binds large fragments too weakly. A star marks what is adsorbed. Each fragment is alone in its cell on a clean face, where a film that grows is crowded and rough. Energies are electronic, with no zero-point energy unless they say so. The slab is Hf40N40, with its lowest 40 atoms held, in a cell of 1.03 nm² by 25 Å, with a dipole correction. Its k-mesh is 2×2 shifted for structures and 3×3 for energies, which are extrapolated from a Gaussian smearing of 0.2 eV. Each energy had a search for lower electronic states. rev-vdW-DF2's also tested for a magnet, and the other methods have spin only where it found one. Wavenumbers are with the slab held still, so by the reduced mass the stretch of a bond to one of its atoms is too low, by up to about half where that atom is much the lighter. Reactants and products are each at their lowest found, and apart, from runs that aren't among those timed here. Atoms count as bonded within 1.22 times the sum of their covalent radii plus 0.1 Å, and hollows of different stacking aren't told apart.", "search": "The learned potential PET-MAD began 36 scans and 80 guesses with the bonds half made, and refined the lowest. DFT tried 1 of the lowest paths, and a lower one may exist. Moves between sites and conformers are taken to be faster than the step. One calculator jumped between all these structures, which is the likely cause of any warning on its trajectory's energy.", "known_errors": ["Against 15 barriers of small molecules on Ru, Rh, Ir and NiAl, derived from measurements (three are those of functionals that match molecular beams, one of them RPBE), the mean absolute error was 0.41 eV (46% of the mean size) in rev-vdW-DF2, 0.50 (55%) in r²SCAN+rVV10, 0.35 (39%) in optB88-vdW and 0.16 (18%) in RPBE. On average rev-vdW-DF2 put the 7 from the gas 0.56 eV (77%) too low, the 5 splittings on the surface 0.29 eV (31%) too low and the 3 recombinations 0.28 eV (22%) too high. In rev-vdW-DF2, 29 differences between them of over 0.2 eV (0.87 on average) were 58% off, and 86% had the right sign. So rev-vdW-DF2 missed our pass mark (0.2 eV and 25%, with differences under 50% off and 85% right in sign). RPBE met it. Trends between faces are barely tested. No measured case had a halogen, a precursor or a large ligand, or was on Mo or a silicide.", "In all 26 whole reactions that were checked against tabulated enthalpies (of metal halides, carbonyls and RuO₄), all four methods put the way from the gaseous precursor to the film too far uphill, by a mean 1.6 to 1.9 eV a molecule (47% to 57% of the mean size). Their spread doesn't show this error, and how it's shared among the steps is unknown.", "A random 162 steps were searched again on PET-MAD alone, about three times as hard and from another seed. In rev-vdW-DF2 its top was over 0.1 eV lower (about 14% of a typical barrier) in 24, and that much higher in 11. Only 10 of the lower ones were converged saddles that lead to the products, and those were at most 0.5 eV lower.", "As a test of the program alone, VASP made r²SCAN+rVV10 single points on the same structures for 1099 steps of smaller fragments without spin. Its barriers differed from our DFT code's by a mean 0.004 eV (0.6% of their mean size), and by at most 0.03."], "outcome": "On the lowest proposed path DFT couldn't converge this step's saddle, so the barrier is only an estimate, which may be too high or too low. The top is no stationary point: DFT relaxed it with its reacting coordinates held where PET-MAD's path was highest, and with springs on any other bond within the adsorbate that was about to part. ", "reaction_energy_eV": {"rev-vdW-DF2": 3.16, "r²SCAN+rVV10": 3.38, "optB88-vdW": 3.18, "RPBE": 3.19, "range": "0.22 eV, 7% of their mean size (0.22 eV without RPBE)", "signs": "agree"}, "in_rev-vdW-DF2": {"apart": {"Hf(NH2)CpCl*": "Hf to 4 Hf and 1 N; Cl to 1 Hf; N to 1 Hf", "Hf(HCl)Cp(NH)*": "Hf to 4 Hf and 1 N; C to 1 Hf; N to 2 Hf"}, "at_the_top": {"bonds_to_the_slab_Å": {"Hf1–N(s)": [2.13], "Hf1–Hf(s)": [3.09, 3.09, 3.22, 3.36], "Cl12–Hf(s)": [2.87], "N13–Hf(s)": [2.11]}, "own_bonds_Å": {"Hf1–C2": 2.54, "Hf1–C4": 2.54, "C2–C4": 1.43, "Hf1–C6": 2.53, "C4–C6": 1.42, "Hf1–C8": 2.54, "C6–C8": 1.42, "Hf1–C10": 2.54, "C2–C10": 1.43, "C8–C10": 1.42, "Hf1–Cl12": 3.04, "Hf1–N13": 2.01, "Cl12–H14": 1.29}, "bader_charge_e": -0.35, "bader_charges_e": {"Hf1": 1.59, "C2": -0.25, "C4": -0.15, "C6": -0.16, "C8": -0.15, "C10": -0.16, "Cl12": -0.47, "N13": -1.46}, "work_function_eV": {"clean": 2.87, "with_it": 3.03}, "d_band_centre_of_the_bonded_atoms_when_clean_eV": 1.44, "moment_of_the_cell_μB": 0.33, "largest_move_of_a_slab_atom_Å": 0.24, "wavenumbers_cm-1": "475i 248i 50 62 76 82 91 98 128 137 205 223 236 254 278 405 433 579 589 594 613 740 757 767 816 825 854 862 983 988 1036 1050 1102 1233 1338 1349 1406 1411 2485 2997 3119 3129 3140 3151 3437", "structure_Å": "Hf1 0.00 0.00 2.13; C2 2.14 -1.18 2.83; H3 2.97 -1.54 2.21; C4 1.06 -1.98 3.32; H5 0.83 -2.99 3.01; C6 0.39 -1.23 4.31; H7 -0.49 -1.55 4.87; C8 1.04 0.03 4.45; H9 0.75 0.83 5.12; C10 2.12 0.07 3.53; H11 2.83 0.88 3.39; Cl12 0.55 2.95 2.60; N13 -1.79 0.92 2.18; H14 -0.39 3.11 1.73; H15 -2.46 1.21 2.90; Hf(s) 2.15 -0.91 -0.08; Hf(s) -0.96 -1.98 -0.04; Hf(s) 1.17 2.22 -0.10; Hf(s) -2.02 1.13 0.09; N(s) 0.06 0.16 0.01"}}, "notes": ["In rev-vdW-DF2, r²SCAN+rVV10, optB88-vdW, RPBE the top lies below the reactants or the products, so the barrier is only the rise to the higher of those."], "run_times": ["a search for a fragment's poses with the learned potential PET-MAD (95 atoms): 934 s on 16 vCPUs (Intel Xeon).", "a search for a step's saddles with the learned potential PET-MAD (95 atoms): 688 s on 16 vCPUs (AMD EPYC).", "rev-vdW-DF2 search for a saddle and its ends in our DFT code, with the learned potential PET-MAD choosing the steps (95 atoms): 1,729 s on 16 vCPUs (AMD EPYC).", "rev-vdW-DF2 relaxation of a slab in our DFT code (80 atoms): 41 s on 16 vCPUs (AMD EPYC).", "rev-vdW-DF2 single point on a slab in our DFT code, with a search for lower electronic states, 3 runs (80 to 95 atoms): 50 to 2,550 s each on 16 vCPUs (AMD EPYC, Intel Xeon).", "r²SCAN+rVV10 single point on a slab in our DFT code, with a search for lower electronic states, 2 runs (80 to 95 atoms): 185 to 1,373 s each on 16 vCPUs (AMD EPYC).", "optB88-vdW single point on a slab in our DFT code, with a search for lower electronic states, 2 runs (80 to 95 atoms): 68 to 1,471 s each on 16 vCPUs (AMD EPYC, Intel Xeon).", "RPBE single point on a slab in our DFT code, with a search for lower electronic states, 2 runs (80 to 95 atoms): 60 to 993 s each on 16 vCPUs (AMD EPYC, Intel Xeon).", "rev-vdW-DF2 force constants of an adsorbate by finite differences in our DFT code, 3 runs (95 atoms): 1,551 to 3,014 s each on 16 vCPUs (AMD EPYC, Intel Xeon)."]}